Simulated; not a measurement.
{"formula": "K2Co(CO3)2·4H2O", "space_group": "P2_1/c", "property": "band gap", "method": {"name": "HSE06, without phonons or spin–orbit coupling", "program": "dft", "known_error": "In our tests on 44 magnetic insulators of 3d metals, HSE06 missed the measured gap, mostly an edge of absorption, by 0.7 eV on average, and was usually too wide."}, "notes": ["Excitations within a partly filled d shell can absorb light far below this gap.", "Coordinates of k are in the reciprocal axes of the conventional cell.", "The remaining notes are on the crystal's structure and ground state.", "r²SCAN+U+rVV10 can choose the wrong magnetic order, or give one to a crystal that really has none."], "caution": "The crystal's structure or ground state is in some doubt; see the notes after the results.", "values": {"band_gap_eV": 5.0, "gap_type": "direct", "valence_top_at": "zone-boundary point k = (0.5, 0, 0)", "conduction_bottom_at": "zone-boundary point k = (0.5, 0, 0)", "least_direct_gap_eV": 5.0, "sizes_of_the_largest_moments_within_atomic_spheres_μB": {"Co": 2.65}}, "structure": {"cell": {"a": 6.674, "b": 6.151, "c": 12.075, "beta": 112.79}, "sites": [["K", "4e", 0.228, 0.1384, 0.3159], ["Co", "2a", 0, 0, 0], ["H", "4e", 0.1968, 0.6582, 0.3625], ["H", "4e", 0.2104, 0.6956, 0.9773], ["H", "4e", 0.3112, 0.1829, 0.574], ["H", "4e", 0.4315, 0.094, 0.1087], ["C", "4e", 0.2593, 0.6436, 0.1759], ["O", "4e", 0.1084, 0.727, 0.4033], ["O", "4e", 0.1235, 0.6975, 0.6508], ["O", "4e", 0.3009, 0.1619, 0.0487], ["O", "4e", 0.3169, 0.5484, 0.2782], ["O", "4e", 0.337, 0.5781, 0.0988]], "relaxed_in": "r²SCAN+U+rVV10 (U = 2.3 eV on Co)", "starting_structure": "a measured one from the Crystallography Open Database"}, "ground_state": {"method": "r²SCAN+U+rVV10", "program": "dft", "energy_above_hull_meV_per_atom": 0, "band_gap_eV": 3.77, "magnetic_order": "ferromagnetic", "kind_of_order_is_decided_in_this_method": false}, "notes_on_the_results": {"notes": ["Both edges belong to the minority spin.", "The remaining notes are on the crystal's structure and ground state.", "The magnetic order is undecided, since the lowest states are too close to rank with confidence."]}, "run_times": {"this_property": ["HSE06 single point with band energies (46 atoms, 12 k-points, bands at 6 k-points, spin-polarised): 92 s on 16 vCPUs (AMD EPYC)."]}}